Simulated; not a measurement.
{"formula": "BaSi7P10", "space_group": "P1", "property": "surface energy and band edges", "of": {"face": "(0 0 1)", "terminations": ["half a plane of P, with Ba at 0.66 Å beneath it as cut", "half a plane of P, with P at 0.73 Å and Si at 1.32 Å beneath it as cut"]}, "method": {"name": "r²SCAN on a slab", "program": "dft"}, "notes": ["The cut leaves half of one plane on each side, and a face that ends in a whole plane can have very different values.", "The cut breaks 10.2 Ba–P (3.49 to 3.76 Å) and 4.1 Si–P (2.19 to 2.30 Å) bonds per nm², for the two new faces together.", "The slab's two sides differ, so its energy and stress are their means, and any pair of numbers is in the order of the terminations.", "The slab is bare and stoichiometric. A learned potential (PET-OMat) chose its cut."], "caution": "Some of these results are doubtful; see the notes after them.", "values": {"mean_surface_energy_J_per_m2": null, "ionisation_energy_eV": null, "electron_affinity_eV": null}, "structure": {"cell": {"a": 6.218, "b": 8.157, "c": 8.203, "alpha": 106.8, "beta": 98.75, "gamma": 105.32}, "sites": [["Ba", "1a", -0.002, 0.0011, 0.0004], ["Si", "1a", 0.0407, 0.825, 0.4482], ["Si", "1a", 0.2354, 0.586, 0.0878], ["Si", "1a", 0.4145, 0.2986, 0.7394], ["Si", "1a", 0.4861, 0.6427, 0.5236], ["Si", "1a", 0.5692, 0.0114, 0.3634], ["Si", "1a", 0.6651, 0.3833, 0.1722], ["Si", "1a", 0.9463, 0.4645, 0.6196], ["P", "1a", 0.1008, 0.3566, 0.8182], ["P", "1a", 0.2087, 0.7265, 0.6459], ["P", "1a", 0.2784, 0.092, 0.4575], ["P", "1a", 0.3527, 0.4327, 0.2535], ["P", "1a", 0.4493, 0.8453, 0.0837], ["P", "1a", 0.5436, 0.1678, 0.9136], ["P", "1a", 0.6659, 0.554, 0.7262], ["P", "1a", 0.7554, 0.9069, 0.5576], ["P", "1a", 0.8352, 0.255, 0.3486], ["P", "1a", 0.9178, 0.6393, 0.1659]], "relaxed_in": "r²SCAN", "starting_structure": "a calculated one from the Open Quantum Materials Database", "slab": {"atoms": 108, "thickness_A": 22.8, "surface_cell": {"a": 6.22, "b": 15.85, "gamma": 83.1}}}, "ground_state": {"method": "r²SCAN", "program": "dft", "energy_above_hull_meV_per_atom": 0, "magnetic_order": "none"}, "notes_on_the_results": {"notes": ["As cut, the slab has an electric field inside, from a polar cut or from charge that passes between its sides, and it wasn't relaxed. Another termination of this face needn't have one. Such a field tilts a slab's levels, and makes its energy depend on its thickness. So its figures are unreliable, and none is given as a value.", "The remaining notes are on the crystal's structure and ground state.", "At its size, the gap in r²SCAN is typically 20 to 40% too narrow, by our tests, and can be under half the real one."], "on_the_method": {"known_error": "None applies, since it gives no value."}}, "run_times": {"this_property": ["The learned potential PET-OMat, first guess at the structure, which DFT may not use (18 atoms): 11 s on 4 vCPUs (AMD EPYC).", "The learned potential PET-OMat, screening and relaxations of candidate slabs, 6 runs (at most 128 atoms): from 70 s (1 face) to 10 min (20 faces) on 16 vCPUs, summing to 18 min.", "r²SCAN single point, 51 runs: from 8 s (18 atoms, 54 k-points) to 6.8 min (108 atoms, 36 k-points, cell with vacuum) on 16 vCPUs (AMD EPYC), summing to 94 min.", "r²SCAN single point (18 atoms, 36 k-points): 25 s on 4 vCPUs (AMD EPYC).", "r²SCAN relaxation in a fixed cell, 8 runs (cell with vacuum): from 31 s (36 atoms, 6 k-points, 7 steps) to 3.6 min (108 atoms, 15 k-points, 7 steps) on 16 vCPUs (AMD EPYC), summing to 14 min.", "HSE06 single point with band energies (18 atoms, 45 k-points, bands at 5 k-points): 38 s on 32 vCPUs (AMD EPYC).", "r²SCAN single point with band energies, 2 runs: 8 s (18 atoms, 45 k-points, bands at 1 k-point) and 50 s (54 atoms, 15 k-points, bands at 17 k-points, cell with vacuum) on 16 vCPUs (AMD EPYC).", "r²SCAN single point with band energies (18 atoms, 36 k-points, bands at 1 k-point): 26 s on 4 vCPUs (AMD EPYC).", "HSE06 single point, 2 runs (6 k-points, cell with vacuum): 4.0 min (36 atoms) and 36 min (72 atoms) on 16 vCPUs (AMD EPYC).", "HSE06 single point (72 atoms, 8 k-points, cell with vacuum): 43 min on 32 vCPUs (AMD EPYC).", "Together these used 68 vCPU-hours.", "These runs were for 11 cuts of its faces together."]}}